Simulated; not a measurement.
{"series": "Loss of NH2 from In(NH2)ₙ(NMe2)₃₋ₙ as a radical, in the gas", "what_changes": "the number of NH2 ligands, n", "about": "These values are gathered from the members' own records, and the series may have further members that aren't given here. A pair of members is compared in the methods that have both. The methods disagree on it if two put it in opposite orders, each by more than any stated margin, and it's otherwise too close to tell if one is within that margin. Signs are counted likewise. A percentage is null where the mean size is within the margin. Agreement between methods doesn't show that they're right.", "quantities": [{"quantity": "the reaction's enthalpy at 298 K, in kJ/mol", "methods_and_checks": ["Single points, in Gaussian bases, on PBE0-D3(BJ) structures, with shared vibrational and spin–orbit terms. CCSD(T) is in a triple-zeta basis, with MP2's correction to quadruple zeta. A member may never have been made. The check that follows covers only the members that are marked as within it. On 36 measured main-group bond enthalpies (nearly all to H, halogens or alkyls, and none of them to Ga or In), ωB97M-V is off by a mean of 10 kJ/mol (3.1%), and passes the marks that were set beforehand."], "members": [{"member": "In(NH2)(NMe2)2", "note": "The DFT code warned of In(NMe2)2 in CCSD(T) (large singles), so that method's value is less sure.", "ωB97M-V": 298.2, "PBE0-D3(BJ)": 273.3, "r²SCAN-D4": 249.0, "ωB97M(2)": 299.5, "CCSD(T)": 291.4}, {"member": "In(NH2)2(NMe2)", "ωB97M-V": 302.9, "PBE0-D3(BJ)": 281.9, "r²SCAN-D4": 263.3, "ωB97M(2)": 305.5, "CCSD(T)": 298.8}, {"member": "In(NH2)3", "ωB97M-V": 302.3, "PBE0-D3(BJ)": 285.6, "r²SCAN-D4": 271.4, "ωB97M(2)": 305.3, "CCSD(T)": 300.1}], "agreement": {"margin": 4.0, "all methods": {"on_each_member's_sign": {"agree": 3, "disagree": 0}, "on_each_pair's_order": {"agree": 2, "disagree": 0, "too_close_to_tell": 1}}, "PBE0-D3(BJ) against ωB97M-V": {"on_each_member's_sign": {"agree": 3, "disagree": 0}, "on_each_pair's_order": {"agree": 2, "disagree": 0, "too_close_to_tell": 1}, "mean_difference": -20.9, "mean_absolute_difference_as_percent_of_the_mean_size": 6.9, "mean_absolute_difference_in_changes_between_members_as_percent_of_their_mean_size": null}, "r²SCAN-D4 against ωB97M-V": {"on_each_member's_sign": {"agree": 3, "disagree": 0}, "on_each_pair's_order": {"agree": 2, "disagree": 0, "too_close_to_tell": 1}, "mean_difference": -39.9, "mean_absolute_difference_as_percent_of_the_mean_size": 13.2, "mean_absolute_difference_in_changes_between_members_as_percent_of_their_mean_size": null}, "ωB97M(2) against ωB97M-V": {"on_each_member's_sign": {"agree": 3, "disagree": 0}, "on_each_pair's_order": {"agree": 2, "disagree": 0, "too_close_to_tell": 1}, "mean_difference": 2.3, "mean_absolute_difference_as_percent_of_the_mean_size": 0.8, "mean_absolute_difference_in_changes_between_members_as_percent_of_their_mean_size": null}, "CCSD(T) against ωB97M-V": {"on_each_member's_sign": {"agree": 3, "disagree": 0}, "on_each_pair's_order": {"agree": 2, "disagree": 0, "too_close_to_tell": 1}, "mean_difference": -4.37, "mean_absolute_difference_as_percent_of_the_mean_size": 1.5, "mean_absolute_difference_in_changes_between_members_as_percent_of_their_mean_size": null}}}, {"quantity": "the length of the bond that breaks, in Å", "methods_and_checks": ["Relaxed in PBE0-D3(BJ), in the DFT code. On 33 measured gas-phase bond lengths, PBE0-D3(BJ) is off by a mean of 0.009 Å (0.5%), and passes the marks that were set beforehand."], "members": [{"member": "In(NH2)(NMe2)2", "PBE0-D3(BJ)": 2.032}, {"member": "In(NH2)2(NMe2)", "PBE0-D3(BJ)": 2.028}, {"member": "In(NH2)3", "PBE0-D3(BJ)": 2.026}]}]}